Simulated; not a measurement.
{"formula": "CaBeB14", "space_group": "Imma", "property": "effective masses", "method": {"name": "r²SCAN without spin–orbit coupling or phonons, as the bare bands' conductivity masses, averaged over each edge's carriers at 300 K", "program": "The DFT code and BoltzTraP2 26.3.1", "known_error": "In our tests against HSE06 with spin–orbit coupling, r²SCAN's mean masses were 8% off for the electrons of 12 semiconductors and 13% off for the holes of nine, which were mostly too light."}, "notes": ["A carrier's mass is the harmonic mean over directions.", "The distance to the next band is the least at one k-point, among the states within 0.1 eV of the edge.", "Coordinates of k are in the reciprocal axes of the conventional cell."], "values": {"electron_mass_mₑ": 0.37, "electron_masses_by_direction_mₑ": {"along b": 0.31, "along c": 0.35, "along a": 0.48}, "electron_density_of_states_mass_mₑ": 0.6, "effective_density_of_conduction_states_at_300_K_per_cm3": 1.2e+19, "conduction_bottom_at": "zone-boundary point k = (0.5, 0, 0.5)", "distance_to_the_next_conduction_band_eV": 1.32, "hole_mass_mₑ": 0.57, "hole_masses_by_direction_mₑ": {"along a": 0.4, "along b": 0.53, "along c": 1.0}, "hole_density_of_states_mass_mₑ": 0.93, "effective_density_of_valence_states_at_300_K_per_cm3": 2.2e+19, "valence_top_at": "near k = (0, 0, 0.44)", "distance_to_the_next_valence_band_eV": 0.51}, "structure": {"cell": {"a": 5.749, "b": 10.359, "c": 8.231}, "sites": [["Ca", "4e", 0, 0.25, 0.641], ["Be", "4c", 0.25, 0.25, 0.25], ["B", "8h", 0, 0.0896, 0.1678], ["B", "8h", 0, 0.1554, 0.3647], ["B", "8h", 0, 0.1655, 0.9684], ["B", "16j", 0.1615, 0.0581, 0.8396], ["B", "16j", 0.2463, 0.0806, 0.4529]], "relaxed_in": "r²SCAN", "starting_structure": "a calculated one from the Alexandria database"}, "ground_state": {"method": "r²SCAN", "program": "dft", "energy_above_hull_meV_per_atom": 1, "magnetic_order": "none"}, "notes_on_the_results": {"notes": ["The remaining notes are on the crystal's structure and ground state.", "At its size, the gap in r²SCAN is typically 20 to 40% too narrow, by our tests, and can be under half the real one."]}, "run_times": {"this_property": ["r²SCAN single point with band energies, 6 runs (32 atoms, 96 k-points): from 7 s (bands at 22 k-points) to 27 s (bands at 202 k-points) on 16 vCPUs (Intel Xeon), summing to 98 s.", "r²SCAN single point with band energies (32 atoms, 96 k-points, bands at 1 k-point): 18 s on 4 vCPUs (Intel Xeon).", "BoltzTraP2, band interpolation and Boltzmann transport (32 atoms, 3 bands, 489 irreducible k-points): 23 s on 4 vCPUs (AMD EPYC).", "Together these used 29 vCPU-minutes."]}}